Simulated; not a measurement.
{"formula": "SrGe3S4", "space_group": "Pm", "property": "band gap under pressure", "method": {"name": "r²SCAN, from cells of slightly less and more volume with the shape and atoms relaxed, at 0 K", "program": "dft", "known_error": "In our tests of r²SCAN on nine mostly stiff crystals without moments, the gap's dE/d ln V was on average 1.0 eV from the measured one and its dE/dP 7 meV per GPa, though a soft crystal's error per GPa can be many times that."}, "caution": "Some of these results are doubtful; see the notes after them.", "values": {"gap_slope_with_pressure_meV_per_GPa": null, "gap_slope_with_log_volume_eV": null, "least_direct_gap_slope_with_log_volume_eV": null, "hydrostatic_bulk_modulus_GPa": 39.1}, "structure": {"cell": {"a": 4.3, "b": 3.817, "c": 10.921, "beta": 91.49}, "sites": [["Sr", "1a", 0, 0, 0], ["Ge", "1a", 0.1774, 0, 0.5161], ["Ge", "1b", 0.5338, 0.5, 0.7159], ["Ge", "1b", 0.7737, 0.5, 0.2359], ["S", "1a", 0.4273, 0, 0.2316], ["S", "1a", 0.9023, 0, 0.7154], ["S", "1b", 0.4946, 0.5, 0.9287], ["S", "1b", 0.8477, 0.5, 0.4481]], "relaxed_in": "r²SCAN", "starting_structure": "a calculated one from the Open Quantum Materials Database"}, "ground_state": {"method": "r²SCAN", "program": "dft", "energy_above_hull_meV_per_atom": 103, "band_gap_eV": 0.93, "magnetic_order": "none"}, "notes_on_the_results": {"notes": ["With 2% less and more volume (steps of 0.02 in ln V), and the shape and atoms relaxed, the pressure changes by +0.83 and −0.74 GPa, which is a bulk modulus of 39.1 GPa. Each 1% of volume changes a by 0.47%, b by 0.17% and c by 0.36%, and the angles too.", "The r²SCAN gap changes by −12 meV when squeezed and by −2 meV when stretched. Those make no single slope. The squeezed side alone gives a dE/d ln V of 0.61 eV and the stretched side −0.09, and neither counts as a result.", "The least direct gap changes by −27 meV when squeezed and by −1 meV when stretched. Those make no single slope. The squeezed side alone gives a dE/d ln V of 1.33 eV and the stretched side −0.05, and neither counts as a result.", "The remaining notes are on the crystal's structure and ground state.", "At its size, the gap in r²SCAN is typically 20 to 40% too narrow, by our tests, and can be under half the real one."]}, "run_times": {"this_property": ["r²SCAN relaxation in a fixed cell, 7 runs (8 atoms, 224 k-points): from 13 s (3 steps) to 25 s (6 steps) on 16 vCPUs (AMD EPYC), summing to 2.2 min.", "r²SCAN single point with band energies, 3 runs (8 atoms): from 13 s (50 k-points, bands at 60 k-points) to 15 s (60 k-points, bands at 61 k-points) on 4 vCPUs (AMD EPYC), summing to 42 s.", "Together these used 39 vCPU-minutes."]}}